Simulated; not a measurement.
{"material": "amorphous Si₀.₈Al₀.₂O₀.₇₆N₀.₇₆ on 4H-SiC", "family": "amorphous insulators on GaN and silicon carbide", "design": {"channel": "4H-SiC", "host": "Si", "guest": "Al", "share": 0.2, "nitrogen": 0.5}, "what": "one cell of amorphous Si₀.₈Al₀.₂O₀.₇₆N₀.₇₆", "formula": "Al10N38O38Si40", "method": "Quenched from the melt with the learned potential PET-MAD, which also gave the vibrations, and relaxed with its cell in r²SCAN (our DFT code). The gap with vibrations is from one snapshot, so its difference from the gap at rest is noisy. A gap is at Γ. It passes over one filled level for every 20 anions, and up to as many empty ones that are spread over fewer than ten atoms. The optical permittivity is from r²SCAN in VASP.", "check_against_measurements": {"summary": "Barriers for holes were compared with 18 photoemission values from three groups, mostly of simple oxides on GaN. A change of insulator within one group's values was 0.63 eV off, against 1.03 eV for predicting no change, but among the metal oxides alone it was hardly better than predicting no change. Barriers for electrons failed the same check (1.6 eV off, no better than no change), and oxynitrides, the interface's own dipole and the other properties are unchecked.", "properties": {"barrier for holes": {"bar": "missed, with an error in a change of 0.63 eV, where 0.5 was allowed and predicting no change gives 1.03", "least_change_taken_as_resolved": "0.65 eV"}}, "failed": {"barrier for electrons": "an error in a change of 1.63 eV, against a bar of 0.50 and 1.60 for predicting no change"}}, "known_limit": "Against 12 measured cases on GaN and SiC, ten of this method's conduction edges were within about 0.8 eV, as often high as low. MgO's was about 3 eV too low, and that of an oxide of Al and Ti 1.5 eV too high. So a change in the barrier for electrons between insulators was no better than predicting none.", "caveats": ["By our own rule, a cell is partly crystallised if its cations' strongest Bragg peak is over half a perfect crystal's. Glassy ones have 0.15 to 0.4 of it, and some lie between.", "The hybrid's gaps of these glasses can miss those of real films by about 2 eV either way. Silica's is 9.9 eV against a measured 8.9 (Afanas'ev and Stesmans, 2000), and MgO's barriers on GaN are 2.3 eV for holes and 0.1 for electrons, against a measured 1.2 and 2.8 (Supardan and colleagues, 2019)."], "quench_ps": 13.8, "partly_crystallised": false, "density_g_cm3": 2.423, "optical_permittivity_zz": 2.819, "gap_ev": {"r2scan": 3.216, "hse06": 4.249, "dielectric_dependent_pbe0": 5.961, "dielectric_dependent_pbe0_with_vibrations": 5.706}, "cations": {"Al": {"anions_around": 4.1, "median_bond_angstrom": 1.856}, "Si": {"anions_around": 3.925, "median_bond_angstrom": 1.687}}, "largest_force_left_ev_angstrom": 0.029, "structure_from_learned_potential": {"lattice_angstrom": [[12.052, 0.0, 0.0], [0.0, 12.052, 0.0], [0.0, 0.0, 12.052]], "sites_fractional": [["O", 0.6094, 0.0358, 0.0464], ["N", 0.2409, 0.6816, 0.0085], ["Si", 0.6367, 0.3604, 0.0087], ["O", 0.0762, 0.5132, 0.9686], ["Si", 0.7054, 0.7396, 0.1515], ["Si", 0.9362, 0.5271, 0.4616], ["O", 0.5551, 0.191, 0.8242], ["Si", 0.4504, 0.1186, 0.7823], ["Al", 0.8635, 0.2023, 0.9682], ["O", 0.8114, 0.8435, 0.5741], ["N", 0.0055, 0.5632, 0.3456], ["O", 0.4317, 0.8442, 0.7123], ["Si", 0.4364, 0.1391, 0.524], ["Al", 0.6233, 0.2302, 0.1864], ["N", 0.3363, 0.4709, 0.06], ["Si", 0.2176, 0.2265, 0.8434], ["N", 0.0358, 0.0359, 0.2748], ["Si", 0.469, 0.7642, 0.205], ["N", 0.4719, 0.0247, 0.4405], ["Al", 0.1993, 0.4208, 0.02], ["N", 0.6843, 0.4729, 0.096], ["O", 0.4649, 0.0706, 0.6499], ["N", 0.6399, 0.6199, 0.8195], ["Si", 0.5883, 0.3108, 0.7662], ["O", 0.7817, 0.484, 0.701], ["N", 0.7463, 0.2659, 0.0656], ["Al", 0.4733, 0.9198, 0.5994], ["N", 0.9591, 0.3205, 0.9685], ["N", 0.5278, 0.3071, 0.0858], ["O", 0.4665, 0.8599, 0.1072], ["O", 0.8088, 0.1569, 0.843], ["Si", 0.4331, 0.8785, 0.8391], ["Si", 0.7249, 0.514, 0.8193], ["O", 0.9569, 0.1655, 0.4512], ["O", 0.8972, 0.433, 0.1697], ["N", 0.1866, 0.7188, 0.3708], ["Al", 0.775, 0.585, 0.032], ["Si", 0.1218, 0.0541, 0.018], ["O", 0.2685, 0.9977, 0.3276], ["O", 0.1312, 0.6224, 0.7387], ["N", 0.0725, 0.6291, 0.1571], ["N", 0.3742, 0.6593, 0.1864], ["Si", 0.7941, 0.1762, 0.713], ["O", 0.1002, 0.8537, 0.7228], ["Si", 0.588, 0.2998, 0.5685], ["O", 0.3088, 0.8457, 0.8827], ["N", 0.8234, 0.6644, 0.1548], ["O", 0.3608, 0.8625, 0.5049], ["Si", 0.5789, 0.6909, 0.9163], ["O", 0.3402, 0.2943, 0.2097], ["Si", 0.7323, 0.9543, 0.5634], ["N", 0.1575, 0.2035, 0.3193], ["Si", 0.1074, 0.7939, 0.4491], ["O", 0.1575, 0.8957, 0.5139], ["Si", 0.0203, 0.1682, 0.3356], ["Si", 0.1048, 0.6427, 0.0201], ["O", 0.2363, 0.5149, 0.2915], ["O", 0.2154, 0.3386, 0.908], ["O", 0.6164, 0.9178, 0.6113], ["N", 0.003, 0.4351, 0.7668], ["O", 0.8492, 0.6244, 0.5086], ["N", 0.9212, 0.2368, 0.6594], ["N", 0.8581, 0.4096, 0.4608], ["Si", 0.9428, 0.0766, 0.17], ["Si", 0.2114, 0.2996, 0.2329], ["N", 0.6861, 0.8757, 0.1283], ["N", 0.5006, 0.3436, 0.6633], ["Si", 0.6849, 0.0117, 0.1629], ["Si", 0.3791, 0.9384, 0.3839], ["N", 0.331, 0.188, 0.7733], ["N", 0.9462, 0.6851, 0.6977], ["N", 0.6477, 0.3897, 0.8701], ["Si", 0.5995, 0.0805, 0.3958], ["Si", 0.2026, 0.8091, 0.9522], ["O", 0.9488, 0.2167, 0.2247], ["Si", 0.8878, 0.7338, 0.5754], ["Si", 0.7708, 0.3765, 0.1612], ["Si", 0.9597, 0.4465, 0.9065], ["N", 0.1448, 0.2421, 0.7145], ["O", 0.8158, 0.0445, 0.1826], ["O", 0.1662, 0.1238, 0.914], ["N", 0.3104, 0.1883, 0.5295], ["Si", 0.2556, 0.1659, 0.6521], ["N", 0.7161, 0.3195, 0.2781], ["N", 0.4721, 0.4658, 0.2483], ["Al", 0.6059, 0.5422, 0.2296], ["Si", 0.0587, 0.7357, 0.7762], ["O", 0.9861, 0.7751, 0.4867], ["Si", 0.1782, 0.0678, 0.2602], ["Si", 0.7365, 0.4111, 0.3841], ["O", 0.1988, 0.0873, 0.129], ["N", 0.5925, 0.694, 0.22], ["O", 0.1533, 0.9231, 0.0093], ["Si", 0.1305, 0.6055, 0.2889], ["N", 0.5606, 0.1974, 0.4768], ["N", 0.1325, 0.3568, 0.1409], ["N", 0.8438, 0.5251, 0.9119], ["O", 0.6774, 0.6954, 0.0164], ["N", 0.5492, 0.8335, 0.9101], ["O", 0.7051, 0.0039, 0.4375], ["O", 0.4662, 0.6382, 0.9754], ["N", 0.7004, 0.2714, 0.6684], ["Si", 0.0222, 0.5575, 0.6885], ["Al", 0.9333, 0.5858, 0.2126], ["Al", 0.9911, 0.3268, 0.1187], ["N", 0.4207, 0.8286, 0.3171], ["Si", 0.5743, 0.9014, 0.0344], ["N", 0.8057, 0.0671, 0.6198], ["O", 0.4417, 0.012, 0.8605], ["O", 0.0293, 0.5117, 0.5628], ["O", 0.0211, 0.0268, 0.6075], ["N", 0.0709, 0.7455, 0.9172], ["N", 0.9826, 0.0907, 0.0386], ["O", 0.712, 0.5288, 0.3287], ["Si", 0.423, 0.3867, 0.141], ["Al", 0.7832, 0.3902, 0.5966], ["N", 0.6136, 0.0936, 0.2561], ["O", 0.2239, 0.0315, 0.6703], ["Al", 0.3439, 0.7393, 0.4141], ["Si", 0.9314, 0.118, 0.5755], ["Si", 0.3713, 0.5569, 0.2878], ["Si", 0.0263, 0.3078, 0.7146], ["Si", 0.3588, 0.6126, 0.053], ["Si", 0.1272, 0.9508, 0.6346], ["O", 0.6584, 0.3953, 0.4986], ["O", 0.3942, 0.6072, 0.4101]]}, "structure_after_r2scan": {"lattice_angstrom": [[12.022, 0.174, -0.113], [0.174, 12.061, 0.148], [-0.113, 0.148, 11.978]], "sites_fractional": [["O", 0.6038, 0.0361, 0.046], ["N", 0.2391, 0.6823, 0.0085], ["Si", 0.6359, 0.3617, 0.0083], ["O", 0.0738, 0.5152, 0.9682], ["Si", 0.7057, 0.7374, 0.151], ["Si", 0.94, 0.5252, 0.463], ["O", 0.5527, 0.1932, 0.8254], ["Si", 0.4497, 0.1214, 0.7827], ["Al", 0.8651, 0.2035, 0.9689], ["O", 0.8145, 0.845, 0.5727], ["N", 0.0101, 0.5591, 0.3469], ["O", 0.4281, 0.8497, 0.7154], ["Si", 0.4336, 0.1407, 0.5225], ["Al", 0.6284, 0.2322, 0.1888], ["N", 0.3352, 0.4717, 0.0624], ["Si", 0.2155, 0.2272, 0.8411], ["N", 0.0368, 0.0328, 0.276], ["Si", 0.4688, 0.7625, 0.2067], ["N", 0.472, 0.0246, 0.4413], ["Al", 0.2002, 0.4202, 0.0188], ["N", 0.6835, 0.4733, 0.0945], ["O", 0.4655, 0.0731, 0.651], ["N", 0.6323, 0.622, 0.8204], ["Si", 0.5846, 0.3125, 0.7645], ["O", 0.7718, 0.4842, 0.6991], ["N", 0.7481, 0.2676, 0.0668], ["Al", 0.4762, 0.9215, 0.6025], ["N", 0.9602, 0.3202, 0.9669], ["N", 0.5295, 0.3091, 0.087], ["O", 0.4627, 0.8631, 0.11], ["O", 0.8094, 0.1562, 0.845], ["Si", 0.4268, 0.8833, 0.8418], ["Si", 0.7182, 0.5151, 0.8177], ["O", 0.9544, 0.1655, 0.4484], ["O", 0.8996, 0.4312, 0.169], ["N", 0.1891, 0.718, 0.3723], ["Al", 0.7741, 0.5846, 0.03], ["Si", 0.1193, 0.055, 0.0162], ["O", 0.2715, 0.9927, 0.3261], ["O", 0.1369, 0.6187, 0.7425], ["N", 0.0739, 0.6285, 0.1575], ["N", 0.3744, 0.6594, 0.1892], ["Si", 0.7929, 0.1754, 0.7142], ["O", 0.1079, 0.8498, 0.7174], ["Si", 0.5849, 0.3017, 0.5644], ["O", 0.303, 0.8512, 0.8835], ["N", 0.8249, 0.6611, 0.1525], ["O", 0.3647, 0.8601, 0.5073], ["Si", 0.5747, 0.6931, 0.918], ["O", 0.3444, 0.2918, 0.2144], ["Si", 0.7334, 0.9559, 0.5677], ["N", 0.1581, 0.1977, 0.3185], ["Si", 0.1085, 0.7968, 0.4459], ["O", 0.1559, 0.8994, 0.5087], ["Si", 0.0211, 0.1648, 0.3346], ["Si", 0.1036, 0.6437, 0.0195], ["O", 0.2411, 0.514, 0.2959], ["O", 0.2145, 0.3362, 0.9089], ["O", 0.6199, 0.9196, 0.6191], ["N", 0.0009, 0.4363, 0.7666], ["O", 0.8539, 0.6266, 0.504], ["N", 0.9159, 0.2395, 0.6574], ["N", 0.8608, 0.4103, 0.4664], ["Si", 0.9412, 0.0744, 0.1697], ["Si", 0.2148, 0.2951, 0.2351], ["N", 0.6842, 0.875, 0.1318], ["N", 0.4971, 0.3466, 0.6578], ["Si", 0.6832, 0.0105, 0.1629], ["Si", 0.3839, 0.9345, 0.3854], ["N", 0.3288, 0.1909, 0.7705], ["N", 0.9519, 0.6849, 0.6934], ["N", 0.6427, 0.3911, 0.8682], ["Si", 0.5975, 0.0825, 0.3961], ["Si", 0.1986, 0.8109, 0.9522], ["O", 0.9476, 0.2148, 0.2216], ["Si", 0.8916, 0.7345, 0.57], ["Si", 0.7738, 0.3759, 0.162], ["Si", 0.9576, 0.4475, 0.9052], ["N", 0.1409, 0.2431, 0.7108], ["O", 0.8149, 0.0413, 0.1814], ["O", 0.1632, 0.1235, 0.9105], ["N", 0.3065, 0.1914, 0.5263], ["Si", 0.2528, 0.1672, 0.6492], ["N", 0.7229, 0.3168, 0.2802], ["N", 0.4755, 0.463, 0.2509], ["Al", 0.6061, 0.5397, 0.2262], ["Si", 0.0628, 0.7343, 0.773], ["O", 0.9869, 0.7787, 0.4809], ["Si", 0.1779, 0.0637, 0.2588], ["Si", 0.7415, 0.4089, 0.3844], ["O", 0.1979, 0.0858, 0.1273], ["N", 0.5935, 0.6912, 0.2176], ["O", 0.1478, 0.9227, 0.0107], ["Si", 0.1336, 0.6048, 0.2917], ["N", 0.5563, 0.1987, 0.4752], ["N", 0.1349, 0.3562, 0.1414], ["N", 0.8393, 0.5258, 0.9094], ["O", 0.6769, 0.6981, 0.0154], ["N", 0.5445, 0.8356, 0.9135], ["O", 0.7047, 0.005, 0.4402], ["O", 0.4654, 0.6398, 0.9801], ["N", 0.6962, 0.2716, 0.6695], ["Si", 0.0288, 0.5568, 0.6891], ["Al", 0.9371, 0.5815, 0.2119], ["Al", 0.9942, 0.3253, 0.1168], ["N", 0.4269, 0.8242, 0.3216], ["Si", 0.5692, 0.9031, 0.0368], ["N", 0.8062, 0.0682, 0.6214], ["O", 0.4378, 0.0154, 0.8637], ["O", 0.0361, 0.5091, 0.5648], ["O", 0.0217, 0.0289, 0.61], ["N", 0.0688, 0.748, 0.9139], ["N", 0.9803, 0.0917, 0.0381], ["O", 0.7161, 0.5261, 0.3244], ["Si", 0.4242, 0.3857, 0.1448], ["Al", 0.7825, 0.3882, 0.5992], ["N", 0.6138, 0.0948, 0.2555], ["O", 0.2264, 0.0315, 0.6671], ["Al", 0.3476, 0.7367, 0.4179], ["Si", 0.9294, 0.1203, 0.5752], ["Si", 0.3744, 0.5551, 0.2922], ["Si", 0.0216, 0.3102, 0.7116], ["Si", 0.358, 0.6125, 0.0556], ["Si", 0.131, 0.9513, 0.6314], ["O", 0.659, 0.3929, 0.4945], ["O", 0.3996, 0.604, 0.4141]]}, "run_times": ["r²SCAN and HSE06 on the channel's crystal in our DFT code (8 atoms): 8 s on 16 vCPUs (Intel Xeon).", "melt, quench and vibrations of the glass with PET-MAD, 6 runs (126 atoms): 1,090 to 1,171 s each on 4 vCPUs (Intel Xeon).", "r²SCAN relaxation of the glass in our DFT code, 5 runs (126 atoms): 115 to 308 s each on 16 vCPUs (AMD EPYC, Intel Xeon).", "levels of the glass in our DFT code, once with HSE06 and twice with dielectric-dependent PBE0, 5 runs (126 atoms): 149 to 231 s each on 16 vCPUs (AMD EPYC).", "r²SCAN relaxation of the glass in our DFT code, with no result: 765 s on 16 vCPUs (Intel Xeon).", "melt and quench of the insulator on the channel with PET-MAD, 10 runs (301 atoms): 784 to 2,051 s each on 16 vCPUs (AMD EPYC, Intel Xeon).", "r²SCAN relaxation of the stack in our DFT code, 10 runs (397 atoms): 157 to 640 s each on 16 vCPUs (AMD EPYC, Intel Xeon)."]}